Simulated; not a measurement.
{"formula": "Sc5Co2Al4", "space_group": "Pbam", "property": "altermagnetism and spin splitting", "method": {"name": "r²SCAN", "program": "The DFT code and BoltzTraP2 26.3.1", "known_error": "Its classing of a given order agreed with a second analysis for all 137 antiferromagnets in our tests, and r²SCAN overstated the largest splitting by 40% in the one metal that we set against photoemission (Yang et al., arXiv:2405.12575)."}, "notes": ["The remaining notes are on the crystal's structure and ground state.", "r²SCAN puts the magnetic metals Cr, Fe and Co too low in energy beside many of their compounds, so one that has been made can seem unstable, most of all where that element is among its competing phases.", "r²SCAN can give a metal moments that are too large, or that the real one lacks, and can choose the wrong order."], "caution": "Some of these results are doubtful; see the notes after them.", "values": {"is_altermagnet": true, "largest_spin_moment_within_a_sphere_μB": 0.84, "wave_type": "d", "mean_splitting_in_the_top_1_eV_of_filled_states_eV": 0.021, "mean_splitting_in_the_bottom_1_eV_of_empty_states_eV": 0.018, "largest_splitting_in_those_filled_states_eV": 0.164, "largest_spin_polarisation_of_a_current_percent": 6, "is_clearly_below_other_sorts_of_order": false, "best_other_order_less_best_altermagnet_meV_per_magnetic_atom": -0.3}, "structure": {"cell": {"a": 7.307, "b": 16.67, "c": 3.206}, "sites": [["Sc", "2a", 0, 0, 0], ["Sc", "4g", 0.1221, 0.4165, 0], ["Sc", "4g", 0.2462, 0.2225, 0], ["Co", "4h", 0.0238, 0.3064, 0.5], ["Al", "4h", 0.067, 0.8478, 0.5], ["Al", "4h", 0.2077, 0.5743, 0.5]], "relaxed_in": "r²SCAN", "starting_structure": "a guess, made by putting other elements into another crystal's structure, and relaxing or resizing it with learned potentials"}, "ground_state": {"method": "r²SCAN", "program": "dft", "energy_above_hull_meV_per_atom": 10, "magnetic_order": "antiferromagnetic"}, "notes_on_the_results": {"notes": ["Those differ slightly, which adds to the error of any difference between the runs, and can by itself fail a check.", "In the calculated order, spins are parallel out to 3.21 Å, and opposed in all of the Co–Co pairs at 4.11 Å and in all at 5.21 Å. The real crystal's pattern can be another.", "It is an altermagnet, of d-wave type. No translation or inversion takes one spin's atoms to the other's, but a twofold screw rotation does. So the two spins' bands are split, with a sign that changes across two surfaces through Γ. Of the orders that were searched, the best that isn't an altermagnet lies within 4 meV per Co of it, which is too close to rank. That compares the best order of each sort on the structure and k-points of the search's rougher runs, and so leaves out what each gains by relaxing. The two oppose about the same shares of the near pairs of spins, so a list of orders by those shares may show them as one. An order that alternates from cell to cell is no altermagnet. For each of the 7 distinct ways to double the cell, the one that is most like this order was also run, with no atom moved from this order's own relaxed structure. The lowest of those, which alternates across the (010) planes, lies within 4 meV per Co of it, which is too close to rank. The energy that is given for the best other order counts the lowest of the doubled cells too.", "The splittings leave out spin–orbit coupling, and are between each band and the same band of the other spin at its k-point. A mean splitting is over a mesh of 251 k-points that is skewed to keep off the planes where symmetry allows no splitting. The largest splitting found in the top 1 eV of the filled states is 0.16 eV, between −0.42 and −0.25 eV from the Fermi level, at a point near k = (0.25, 0.17, 0.5). Bands are paired in order of energy, which understates a splitting where they cross. By BoltzTraP2, at 300 K and with one relaxation time for both spins, a current is polarised by up to 6%, one way roughly along [3 1 0] and the other way roughly along [3 −1 0]. Here k is in the reciprocal axes of the conventional cell."]}, "run_times": {"this_property": ["r²SCAN single point with band energies (22 atoms, 220 k-points, bands at 125 k-points, spin-polarised): 65 s on 16 vCPUs (AMD EPYC).", "BoltzTraP2, band interpolation and Boltzmann transport for one spin (22 atoms, 13 bands, 152 irreducible k-points): 3 s on 16 vCPUs (AMD EPYC).", "r²SCAN single point, 7 runs (spin-polarised): from 29 s (22 atoms, 144 k-points) to 2.0 min (44 atoms, 72 k-points) on 16 vCPUs (AMD EPYC), summing to 9.1 min.", "r²SCAN single point, 5 runs (44 atoms, 72 k-points, spin-polarised): 3.0 to 12 min each on 16 vCPUs (AMD EPYC), summing to 33 min.", "Together these used 11 vCPU-hours."]}}